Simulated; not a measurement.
{"property": "capture of carriers at a defect's level", "host": "monoclinic HfO₂", "formula": "HfO2", "space_group": "P2_1/c", "defect": "a vacancy of Hf next to a vacancy of O", "symbol": "v_Hf–v_O", "level": "(+1/0)", "lies_on": "site 2 of O's 2 kinds (3 Hf at a mean 2.08 Å in the crystal)", "series": ["Capture at the levels of v_Hf–v_O in monoclinic HfO₂", "Capture at the (+1/0) level of v_Hf in monoclinic HfO₂, alone and with a neighbouring defect", "Capture at the (+1/0) level of v_O in monoclinic HfO₂, alone and with a neighbouring defect"], "method": "Every value is calculated by DFT, and not measured, in our plane-wave PAW DFT code. Each is under its method's name: the screened hybrid HSE06; DD-r²SCAN, which is r²SCAN with a share of 1/ε∞ = 0.22 of unscreened exact exchange; the middle-range hybrid HISS; or plain r²SCAN, whose gap is too narrow. The cell has 144 sites, on r²SCAN's lattice, with one mean-value k-point and smooth cutoffs centred on 510 eV (HSE06 and HISS) and 540 eV (DD-r²SCAN and r²SCAN). Each charge's start came from a search of many sites, shapes and spins in r²SCAN and HSE06, on an earlier build. HSE06 relaxed those starts. To find two states that a downhill path joins, one charge's structure is then given the other charge and relaxed. Each method relaxed both states at those spins, and followed each along the line through the minima, with closed shells kept unpolarised. Lower electronic states were searched for at both minima's structures, and not at the other points. The points take a looser SCF tolerance than the default, which moved a test's energy by under 0.2 meV. Where the carrier leaves its orbital on the defect, the difference of the two curves is extended as a straight line. Levels have Kumagai and Oba's correction (Phys. Rev. B 89, 195205), and count from that method's own band edges. The ions beyond the cell are added, as a second vibration that a point charge displaces, to the relaxation energies, Huang–Rhys factors, light, barriers and cross-sections. Cross-sections follow Alkauskas, Yan and Van de Walle (Phys. Rev. B 90, 075202), on each method's anharmonic curves. All take HSE06's electron–phonon coupling with the bands within 26 meV of the edge, uncorrected for the cell's charge, and a point charge's Sommerfeld factor at HSE06's harmonic mean mass. That analysis is by our own code. There is no spin–orbit coupling, dispersion term, vibrational entropy or narrowing of the gap by vibrations.", "lab_check": {"result": "This kind missed most of the marks that were set before it was compared with measurements. Only its levels passed. The figures are HSE06's, mostly for Si, Ge and GaN, and no gate oxide or silicon nitride was checked.", "levels": "Passed in HSE06 and DD-r²SCAN, and missed in the other two. 55 of 57 were found, and missed by 0.13 eV on average (10% of the gap), and by up to 0.67. DD-r²SCAN's missed by 0.13, HISS's by 0.18 and r²SCAN's by 0.28. Differences within a host missed by 0.14 eV, which is 90% of their mean size, though those over 0.2 eV had the right sign in 93% of pairs. The only three in oxides (Ga₂O₃ and ZnO) were all about 0.4 eV too shallow (34 to 71% of their depth). HSE06's gaps of GaN and AlN are 8% too narrow, and the other hybrids' 5 to 16% too wide. Oxides' gaps may be further off.", "relaxation_energies": "Missed. 20 were too large by 0.17 eV on average (53% of the measured mean), as an offset and not a factor, and the other hybrids' were larger still. In GaN about 0.07 eV of that comes from how the measured ones are defined. Changes within a host were good to 28%, and those over 0.1 eV had the right sign in 96% of pairs. Ten phonon energies were 37% too low, largely as they leave out the ions beyond the cell.", "light": "Missed. All 16 energies were too low, by 0.45 eV on average (17%; DD-r²SCAN's missed by 12% and HISS's by 11%) and by up to 1.3 in ZnO, though changes over 0.2 eV within a host all had the right sign. Ten widths in GaN were within 11% on average, but their order was unreliable.", "cross_sections": "Missed badly. 30 of 44 got a value. The 16 that release under three times their relaxation energy were off by a median factor of 10, and by up to 10⁵. The other 14 were off by a median factor of about 6,000, and by up to 10¹⁰ or more, nearly all too low, as were all 7 at attractive centres.", "barriers": "Missed. The cross-sections' own had a value for only 11, which missed by 0.02 eV on average, or as much as their size. Of the 16 classical barriers on the curves, 8 were under 0.1 eV, and the rest were 0.12 to 2.3 eV. So a high barrier or a small cross-section here doesn't show that the real capture is slow."}, "known_error": "A random sample, of 69 levels of 25 defects, was repeated in HSE06 in a cell about twice as large, at one k-point. In gaps over 2 eV the levels moved by 0.3% of the gap on average, the relaxation energies by 1.5% of their mean and the barriers by 5% of theirs. In narrower gaps those were 1.3%, 7% and 27%, the last mostly in a few cases. Cross-sections typically moved under twofold, but at worst by over 10⁵ (in Ge). By the later, fuller set of those repeats, about one in nine distances between the minima, and one in seven Huang–Rhys factors, moved by 10% or more. Searching 26 crossings in all coordinates changed their barriers by about 20% of their mean, and lowered 5 by over 0.1 eV. In a small cell, VASP's HSE06 repeated 172 sums of the two relaxation energies to 0.3% of their mean in the wider gaps, and to 0.5% in the narrower. In one more it ended in another electronic state, and was 55% higher. A barrier that rests on an extended curve is rough. Searching 61 defects again, with three times the random moves, found a lower state at 7 of their 183 stable charges (4%).", "definitions": "Q is the mass-weighted distance along the straight line from the higher charge's minimum (x = 0) to the lower's (x = 1). A charge's relaxation energy is its energy at the other's structure above its own minimum. Its phonon energy is from the cell's curvature along Q about that minimum, and its Huang–Rhys factor counts the phonons in its relaxation. A barrier on the curves is the least classical energy at which the two states meet, with the carrier at its band's edge. Tunnelling or a crossing off the line can make a real activation energy far lower, and a repulsive centre's field adds to it. Marcus's is (released − λ)²/4λ, for the mean relaxation energy λ, where the two are within twofold. A capture is inverted if it releases more than the final charge's relaxation energy. Light's energies are vertical ones, between the level and that band's edge. They're given where they lie in the gap and both charges keep the carrier on the defect, and don't show that it glows. A width is at half height, for a Gaussian. It takes one vibration along the line for all those in the cell, and so is narrower than they would give wherever soft and stiff ones both take part. A cross-section is for direct capture by many phonons alone, into one final structure, and is the coefficient over √(3kT/m), with the density-of-states mass. It leaves out capture through excited or hydrogen-like states, other vibrations, Auger capture and light, so a real one can be far larger. The carrier is taken to be in its band, though many oxides trap holes by themselves. A host's atom between the sites, with an empty site beside it, has sometimes just swung aside by about 1 Å, with its bonds whole. A small v is a vacancy.", "notes_with_values_in_HSE06_unless_they_name_another_method": ["In this host HSE06 traps a hole with no defect, about 0.11 eV from its band's edge. So a defect binds one only by as much as its level is deeper than that.", "Some of these results are doubtful; see the notes after them."], "band_gap_eV": {"HSE06": 5.72, "DD-r²SCAN": 6.58, "HISS": 6.58, "r²SCAN": 4.59}, "level_above_valence_band_eV": {"HSE06": 1.44, "DD-r²SCAN": 1.83, "HISS": 1.95, "r²SCAN": 0.61}, "distance_between_the_minima_u½Å": {"HSE06": 4.76, "DD-r²SCAN": 4.69, "HISS": 4.66, "r²SCAN": 4.54}, "longest_move_of_an_atom_Å": {"HSE06": 0.44, "DD-r²SCAN": 0.41, "HISS": 0.42, "r²SCAN": 0.4}, "part_of_each_relaxation_energy_from_ions_beyond_the_cell_eV": 0.28, "states": [{"charge": 1, "net_spin_μB": 1, "structure_in_HSE06": "A 7-fold site of Hf is empty. A 3-fold site of O is empty. The two empty sites are 2.05 Å apart. Of the host's other atoms, these have drawn together: O–O from 2.79 to 1.30 Å. Of the host's other atoms, these have drawn apart: Hf–O from 2.14 to 3.14 Å.", "relaxation_is_a_rough_one_from_an_extended_curve_in": "r²SCAN", "relaxation_energy_eV": {"HSE06": 1.53, "DD-r²SCAN": 1.6, "HISS": 1.75, "r²SCAN": 1.23}, "phonon_energy_meV": {"HSE06": 21, "DD-r²SCAN": 21, "HISS": 22, "r²SCAN": 20}, "Huang_Rhys_factor": {"HSE06": 63.0, "DD-r²SCAN": 66.0, "HISS": 70.0, "r²SCAN": 52.0}}, {"charge": 0, "net_spin_μB": 0, "structure_in_HSE06": "One O lies between the sites, with 1 O at 1.44 Å and 2 Hf at 2.25 to 2.38 Å. A 7-fold site of Hf is empty, 2.12 Å from the O. A 3-fold site of O is empty, 1.33 Å from the O. A 3-fold site of O is empty, 2.96 Å from the O.", "relaxation_energy_eV": {"HSE06": 1.64, "DD-r²SCAN": 1.7, "HISS": 1.74, "r²SCAN": 1.49}, "phonon_energy_meV": {"HSE06": 27, "DD-r²SCAN": 28, "HISS": 28, "r²SCAN": 26}, "Huang_Rhys_factor": {"HSE06": 53.0, "DD-r²SCAN": 54.0, "HISS": 55.0, "r²SCAN": 49.0}}], "electron_capture": {"reaction": "v_Hf–v_O(+1) + e⁻ → v_Hf–v_O(0)", "centre": "attractive", "energy_released_eV": {"HSE06": 4.28, "DD-r²SCAN": 4.75, "HISS": 4.63, "r²SCAN": 3.98}, "barrier_on_the_curves_eV": {"HSE06": "not found, as too few points count", "DD-r²SCAN": "not found, as too few points count", "HISS": "not found, as the level stops moving"}, "Marcus's_barrier_eV": {"HSE06": 1.15, "DD-r²SCAN": 1.45, "HISS": 1.19, "r²SCAN": 1.26}, "emitted_light_eV": {"HSE06": 2.64, "DD-r²SCAN": 3.05, "HISS": 2.89, "r²SCAN": 2.49}, "its_width_at_0_K_eV": {"HSE06": 0.49, "DD-r²SCAN": 0.51, "HISS": 0.51, "r²SCAN": 0.49}, "absorbed_light_that_frees_the_carrier_eV": {"DD-r²SCAN": 6.35, "HISS": 6.38}, "doubts_on_the_cross_section": "An attractive centre often captures much faster through its hydrogen-like states.", "direct_multiphonon_cross_section_at_300_K_cm²": {"r²SCAN": "under 1e-24"}, "in_HSE06": {"coupling_eV_per_u½Å": 0.0097, "coupling_taken_at": "v_Hf–v_O(+1)", "Sommerfeld_factor_at_300_K": 10.0}}, "hole_capture": {"reaction": "v_Hf–v_O(0) + h⁺ → v_Hf–v_O(+1)", "centre": "neutral", "energy_released_eV": {"HSE06": 1.44, "DD-r²SCAN": 1.83, "HISS": 1.95, "r²SCAN": 0.61}, "barrier_rests_on_an_extended_curve_in": "HSE06, DD-r²SCAN, HISS and r²SCAN", "barrier_on_the_curves_eV": {"HSE06": 0.0, "DD-r²SCAN": 0.01, "HISS": 0.01}, "Marcus's_barrier_eV": {"HSE06": 0.0, "DD-r²SCAN": 0.0, "HISS": 0.01, "r²SCAN": 0.1}, "emitted_light_eV": {"DD-r²SCAN": 0.23, "HISS": 0.19}, "absorbed_light_that_frees_the_carrier_eV": {"HSE06": 3.08, "DD-r²SCAN": 3.53, "HISS": 3.69, "r²SCAN": 2.1}, "no_cross_section": "No usable electron–phonon coupling was obtained."}, "agreement_between_methods": {"the_level_lies": {"in the gap's lower half": "HSE06, DD-r²SCAN, HISS and r²SCAN"}, "the_electron's_capture_is": {"inverted": "HSE06, DD-r²SCAN, HISS and r²SCAN"}, "the_hole's_capture_is": {"not inverted": "HSE06 and r²SCAN", "inverted": "DD-r²SCAN and HISS"}, "range_of_λ_among_the_hybrids_as_percent_of_its_mean": 10}, "atoms_in_HSE06": {"orbital_that_takes_the_carrier": "By Löwdin's projections at x = 0.5 and one k-point, which can make like atoms differ, it has 50% on O1 (mostly p) and 32% on O2 (mostly p), and 2% on the half of the atoms that is furthest from the defect.", "bonds_and_near_distances_that_change_most_Å_from_+1_to_0": ["Hf3–O1 2.937 → 2.375", "O4–O1 3.935 → 4.315", "O5–O1 2.923 → 3.205", "O6–O1 3.970 → 4.158", "O12–Hf3 2.102 → 2.289", "Hf2–O2 2.260 → 2.083", "Hf3–O2 2.370 → 2.199", "Hf4–O1 2.400 → 2.245", "O2–O1 1.302 → 1.438"], "shortest_distances_between_a_vacancy's_neighbours_Å": ["O–O 1.30 → 1.44 (2.79 in the perfect crystal)", "O–O 2.69 → 2.75 (2.53 in the perfect crystal)", "O–O 2.78 → 2.78 (2.57 in the perfect crystal)", "O–O 2.83 → 2.84 (2.65 in the perfect crystal)", "O–O 2.88 → 2.85 (3.25 in the perfect crystal)", "O–O 2.95 → 2.95 (2.73 in the perfect crystal)"], "columns": "atom | place at x = 0, in Å from the defect's middle | move to x = 1, in Å | moments at x = 0 and 1, in μB | Bader charges likewise", "nearest_atoms": ["O1 | 0.14 2.02 0.13 | -0.01 0.30 0.32 | 0.52 0.00 | -0.34 -0.70", "O2 | 0.07 1.39 1.27 | -0.01 -0.18 0.10 | 0.39 0.00 | -0.48 -0.76", "O3 | 2.85 -1.00 0.95 | -0.01 0.00 0.01 | 0.00 0.00 | -1.42 -1.42", "Hf1 | 2.14 -2.23 -0.69 | 0.00 0.00 0.01 | 0.00 0.00 | 2.74 2.74", "O4 | -1.60 -1.03 -1.64 | 0.00 0.00 0.00 | 0.00 0.00 | -1.34 -1.34", "Hf2 | 1.72 0.14 2.18 | -0.05 0.02 -0.01 | 0.01 0.00 | 2.73 2.73", "O5 | -1.97 1.71 -1.86 | -0.01 0.00 -0.01 | 0.01 0.00 | -1.35 -1.35", "O6 | -2.08 -1.11 1.14 | -0.01 -0.01 0.01 | 0.00 0.00 | -1.34 -1.34", "O7 | -2.58 1.79 1.05 | -0.03 -0.01 -0.05 | 0.00 0.00 | -1.35 -1.35", "O8 | 1.25 -1.29 -2.30 | 0.00 0.00 0.00 | 0.00 0.00 | -1.37 -1.37", "O9 | 0.37 -1.23 2.68 | 0.01 -0.04 0.03 | 0.00 0.00 | -1.37 -1.37", "O10 | 0.31 -3.06 -0.77 | 0.00 0.01 0.01 | 0.00 0.00 | -1.36 -1.37", "Hf3 | -1.43 2.76 2.50 | 0.16 -0.07 -0.17 | 0.01 0.00 | 2.76 2.78", "Hf4 | 2.15 3.18 -0.49 | -0.12 -0.03 0.07 | 0.01 0.00 | 2.74 2.75", "O11 | 0.87 4.62 0.17 | 0.04 0.14 -0.04 | 0.03 0.00 | -1.34 -1.34", "O12 | -2.37 4.22 3.67 | 0.03 0.00 -0.03 | 0.00 0.00 | -1.40 -1.41"]}, "curves_in_HSE06": {"columns": "x | Q in u½Å | the cell's energy in eV above its own minimum, of v_Hf–v_O(+1) | of v_Hf–v_O(0). Brackets mark a point that the curve leaves out, as one charge's electrons are changing their state there or before it, and a dash one that wasn't obtained.", "points": ["-1.37 | -6.54 | 2.620 | (5.318)", "-1.05 | -5.00 | 1.433 | 4.017", "-0.72 | -3.41 | 0.625 | 3.006", "-0.34 | -1.63 | 0.136 | 2.103", "0.00 | 0.00 | 0.000 | 1.359", "0.25 | 1.19 | 0.073 | 0.857", "0.50 | 2.38 | 0.303 | 0.423", "0.75 | 3.57 | 0.702 | 0.117", "1.00 | 4.76 | (1.242) | 0.000", "1.28 | 6.10 | (1.593) | 0.176", "1.51 | 7.19 | – | 0.627", "1.74 | 8.29 | – | 1.428", "1.97 | 9.37 | – | 2.629"]}, "host_crystal": {"primitive_cell_Å": ["5.1136 0.0000 -0.0068", "0.0000 5.1816 0.0000", "-0.8647 0.0000 5.2237"], "supercell_matrix": [[-1, 2, -1], [1, 2, 1], [2, -1, -1]], "nearest_image_Å": 12.4, "means_over_directions_in_r²SCAN": {"optical_permittivity": 4.55, "static_permittivity": 17.6, "mean_longitudinal_optical_phonon_meV": 83}, "masses_of_one_band_and_valley_in_HSE06": {"electron": {"density_of_states": 1.6, "harmonic_mean": 1.3}, "hole": {"density_of_states": 3.1, "harmonic_mean": 2.7}}}, "notes_on_the_results": {"notes_with_values_in_HSE06_unless_they_name_another_method": ["In HSE06 the carrier changes its orbital on the defect between the minima. The curves keep to one orbital, so barriers beyond that change are less sure.", "In HISS the level stops moving along the line before it reaches the conduction band. An excited state, which an extended curve may follow, or other motions could still take it there, so this doesn't show that electrons are captured slowly."]}, "run_times": ["HSE06 relaxation and search for lower electronic states in our DFT code, 3 runs (142 atoms): 29 to 50 s each on one H100.", "HSE06 in our DFT code: both charges' relaxations, the points of both curves, and the searches for lower electronic states (142 atoms): 219 s on one H100.", "HSE06 relaxation of the perfect supercell, and band edges in the primitive cell, in our DFT code (144 atoms): 19 s on one H200.", "HSE06 electron–phonon couplings with the band edges in our DFT code (142 atoms): 176 s on one H100.", "DD-r²SCAN in our DFT code: both charges' relaxations, the points of both curves, and the searches for lower electronic states (142 atoms): 287 s on one H100.", "DD-r²SCAN relaxation of the perfect supercell, and band edges in the primitive cell, in our DFT code (144 atoms): 17 s on one H200.", "HISS in our DFT code: both charges' relaxations, the points of both curves, and the searches for lower electronic states (142 atoms): 283 s on one H100.", "HISS relaxation of the perfect supercell, and band edges in the primitive cell, in our DFT code (144 atoms): 49 s on one H200.", "r²SCAN in our DFT code: both charges' relaxations, the points of both curves, and the searches for lower electronic states (142 atoms): 1,219 s on 32 vCPUs (AMD EPYC 9755).", "r²SCAN relaxation of the perfect supercell, and band edges in the primitive cell, in our DFT code (144 atoms): 20 s on 32 vCPUs (AMD EPYC)."]}